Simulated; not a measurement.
{"step": "Al(CH3)I* → AlI* + CH3*", "face": "D0₂₃-ZrAl₃(110)", "about": "Part of a network of reactions for the thermal atomic layer deposition of ZrAl3 on itself. The slab was cut from the crystal at rev-vdW-DF2's lattice (a = 4.007, c = 17.296 Å), and is 8.6 Å thick, with its lowest 57% of atoms held and Al outermost. In rev-vdW-DF2 it had the lowest surface energy of 26 endings of 5 low-index faces that aren't polar, each in its smallest cell, at chemical potentials midway between those of the film's equilibria with its two neighbouring solids. In rev-vdW-DF2's tests of this slab with Cl, CO and an adatom, a finer k-mesh than the energies' moved an energy of adsorption by up to 0.03 eV (1.9%), a wider cell (where the site was the same) by 0.01 eV (0.7%), and more held layers by 0.05 eV (3.6%), where the percentages are of those energies' mean size. The film is taken to be this form of the crystal, though it may grow in another, or be amorphous.", "method": "Plane-wave PAW DFT in our DFT code. rev-vdW-DF2 made the structures and vibrations, from starts that learned potentials proposed, and r²SCAN+rVV10, optB88-vdW and RPBE are single points on those structures. optB88-vdW is close kin to rev-vdW-DF2, so their agreement shows little, and RPBE has no dispersion, so it binds large fragments too weakly. A star marks what is adsorbed. Each fragment is alone in its cell on a clean face, where a film that grows is crowded and rough. Energies are electronic, with no zero-point energy unless they say so. The slab is Al66Zr18, with its lowest 48 atoms held, in a cell of 1.47 nm² by 25 Å, with a dipole correction. Its k-mesh is 2×2 shifted for structures and 3×3 shifted for energies, which are extrapolated from a Gaussian smearing of 0.2 eV. Each energy had a search for lower electronic states. rev-vdW-DF2's also tested for a magnet, and the other methods have spin only where it found one. Wavenumbers are with the slab held still, so by the reduced mass the stretch of a bond to one of its atoms is too low, by up to about half where that atom is much the lighter. Reactants and products are each at their lowest found, and apart, from runs that aren't among those timed here. Atoms count as bonded within 1.22 times the sum of their covalent radii plus 0.1 Å, and hollows of different stacking aren't told apart.", "search": "The learned potential PET-MAD began 18 scans and 40 guesses with the bonds half made, and refined the lowest, which it also tried at 24 other places. Another learned potential climbed from 32 copies of the lowest tops. DFT tried 3 of the lowest paths, and a lower one may exist. Moves between sites and conformers are taken to be faster than the step. One calculator jumped between all these structures, which is the likely cause of any warning on its trajectory's energy.", "known_errors": ["Against 15 barriers of small molecules on Ru, Rh, Ir and NiAl, derived from measurements (three are those of functionals that match molecular beams, one of them RPBE), the mean absolute error was 0.41 eV (46% of the mean size) in rev-vdW-DF2, 0.50 (55%) in r²SCAN+rVV10, 0.35 (39%) in optB88-vdW and 0.16 (18%) in RPBE. On average rev-vdW-DF2 put the 7 from the gas 0.56 eV (77%) too low, the 5 splittings on the surface 0.29 eV (31%) too low and the 3 recombinations 0.28 eV (22%) too high. In rev-vdW-DF2, 29 differences between them of over 0.2 eV (0.87 on average) were 58% off, and 86% had the right sign. So rev-vdW-DF2 missed our pass mark (0.2 eV and 25%, with differences under 50% off and 85% right in sign). RPBE met it. Trends between faces are barely tested. No measured case had a halogen, a precursor or a large ligand, or was on Mo or a silicide.", "In all 26 whole reactions that were checked against tabulated enthalpies (of metal halides, carbonyls and RuO₄), all four methods put the way from the gaseous precursor to the film too far uphill, by a mean 1.6 to 1.9 eV a molecule (47% to 57% of the mean size). Their spread doesn't show this error, and how it's shared among the steps is unknown.", "A random 162 steps were searched again on PET-MAD alone, about three times as hard and from another seed. In rev-vdW-DF2 its top was over 0.1 eV lower (about 14% of a typical barrier) in 24, and that much higher in 11. Only 10 of the lower ones were converged saddles that lead to the products, and those were at most 0.5 eV lower.", "As a test of the program alone, VASP made r²SCAN+rVV10 single points on the same structures for 1099 steps of smaller fragments without spin. Its barriers differed from our DFT code's by a mean 0.004 eV (0.6% of their mean size), and by at most 0.03."], "outcome": "The top is a saddle that was converged on DFT's forces, with a negative curvature along its mode. DFT relaxations from its two sides gave the structures before and after it. Those could stop at 0.05 eV/Å, so either may be a shelf and no true minimum.", "top_above_the_reactants_eV": {"rev-vdW-DF2": 0.4, "r²SCAN+rVV10": 0.39, "optB88-vdW": 0.41, "RPBE": 0.39, "range": "0.02 eV, 5% of their mean size (0.02 eV without RPBE)"}, "reaction_energy_eV": {"rev-vdW-DF2": 0.37, "r²SCAN+rVV10": 0.34, "optB88-vdW": 0.36, "RPBE": 0.26, "range": "0.11 eV, 33% of their mean size (0.03 eV without RPBE)", "signs": "agree"}, "rates": {"about": "By transition-state theory, at kT/h over the highest in free energy of the top and the two sides, with no tunnelling, diffusion or count of equivalent paths. Where two fragments meet, a constant is per site, and is to be multiplied by both coverages. The adsorbate's atoms vibrate harmonically on a rigid slab, with imaginary modes and those under 50 cm⁻¹ raised to that, which understates the entropy of what is loosely bound.", "°C": [200, 300, 400], "forward": {"rev-vdW-DF2_zero_point_change_to_the_top_eV": -0.02, "rev-vdW-DF2_prefactor_over_the_top_at_300_°C_per_s": "1.4e+12", "log10_rate_constant_per_s": {"rev-vdW-DF2": [8.0, 8.7, 9.3], "r²SCAN+rVV10": [8.2, 8.9, 9.4], "optB88-vdW": [7.9, 8.7, 9.2], "RPBE": [8.1, 8.8, 9.3], "range": [0.3, 0.2, 0.2], "range_without_RPBE": [0.3, 0.2, 0.2]}}, "backward": {"rev-vdW-DF2_zero_point_change_to_the_top_eV": -0.01, "rev-vdW-DF2_prefactor_over_the_top_at_300_°C_per_s": "1.1e+12", "log10_rate_constant_per_s": {"rev-vdW-DF2": [11.8, 11.8, 11.9], "r²SCAN+rVV10": [11.7, 11.7, 11.8], "optB88-vdW": [11.6, 11.7, 11.7], "RPBE": [10.7, 11.0, 11.1], "range": [1.1, 0.8, 0.8], "range_without_RPBE": [0.2, 0.1, 0.2]}}}, "in_rev-vdW-DF2": {"apart": {"Al(CH3)I*": "Al to 4 Al and 1 Zr; I to 1 Al", "AlI*": "Al to 5 Al", "CH3*": "C to 1 Al"}, "along_the_path": {"before": {"eV_against_the_top_on_the_structures_mesh": -0.41, "parting_Al1–C2_Å": 1.98, "bonded": "Al to 4 Al and 1 Zr; I to 1 Al"}, "top": {"eV_against_the_top_on_the_structures_mesh": 0.0, "parting_Al1–C2_Å": 2.51, "bonded": "Al to 4 Al and 1 Zr; C to 1 Al"}, "after": {"eV_against_the_top_on_the_structures_mesh": -0.09, "parting_Al1–C2_Å": 3.43, "bonded": "Al to 3 Al and 1 Zr; C to 1 Al"}}, "at_the_top": {"bonds_to_the_slab_Å": {"Al1–Zr(s)": [2.68], "Al1–Al(s)": [2.69, 2.92, 3.0, 3.15], "C2–Al(s)": [2.09]}, "own_bonds_Å": {"Al1–C2": 2.51, "C2–H3": 1.1, "C2–H4": 1.1, "C2–H5": 1.11, "Al1–I6": 2.54}, "bader_charge_e": -0.83, "bader_charges_e": {"Al1": 0.65, "C2": -0.82, "H3": 0.01, "H4": 0.01, "H5": 0.03, "I6": -0.7}, "work_function_eV": {"clean": 4.21, "with_it": 4.31}, "d_band_centre_of_the_bonded_atoms_when_clean_eV": 1.24, "largest_move_of_a_slab_atom_Å": 0.21, "wavenumbers_cm-1": "90i 14 33 90 99 125 162 188 380 400 514 639 1184 1381 1393 2895 2945 2983", "structure_Å": "Al1 0.00 0.00 1.18; C2 2.25 -0.27 2.25; H3 2.17 0.76 2.63; H4 1.65 -0.93 2.90; H5 3.30 -0.57 2.46; I6 -1.30 0.39 3.33; Zr(s) -0.11 -0.11 -1.50; Al(s) 2.42 -0.62 0.19; Al(s) 0.39 -2.64 0.00; Al(s) -2.73 0.44 -0.31; Al(s) -0.70 2.51 -0.31"}}, "run_times": ["a search for a fragment's poses with the learned potential PET-MAD (90 atoms): 509 s on 16 vCPUs (AMD EPYC).", "a search for a step's saddles with the learned potential PET-MAD (90 atoms): 885 s on 16 vCPUs (AMD EPYC).", "rev-vdW-DF2 search for a saddle and its ends in our DFT code, with the learned potential PET-MAD choosing the steps, 2 runs (90 atoms): 628 to 892 s each on 16 vCPUs (Intel Xeon).", "rev-vdW-DF2 relaxation of a slab in our DFT code (84 atoms): 34 s on 16 vCPUs (Intel Xeon).", "rev-vdW-DF2 single point on a slab in our DFT code, with a search for lower electronic states, 3 runs (84 to 90 atoms): 63 to 272 s each on 16 vCPUs (AMD EPYC, Intel Xeon).", "r²SCAN+rVV10 single point on a slab in our DFT code, with a search for lower electronic states, 2 runs (84 to 90 atoms): 99 to 175 s each on 16 vCPUs (AMD EPYC, Intel Xeon).", "optB88-vdW single point on a slab in our DFT code, with a search for lower electronic states, 2 runs (84 to 90 atoms): 56 to 83 s each on 16 vCPUs (AMD EPYC, Intel Xeon).", "RPBE single point on a slab in our DFT code, with a search for lower electronic states, 2 runs (84 to 90 atoms): 31 to 57 s each on 16 vCPUs (AMD EPYC, Intel Xeon).", "searches for saddles and their ends with a learned potential, and not DFT (90 atoms): 13 s on one shared H100.", "rev-vdW-DF2 force constants of an adsorbate by finite differences in our DFT code (90 atoms): 842 s on 16 vCPUs (Intel Xeon)."]}